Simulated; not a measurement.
{"material": "amorphous Al₀.₉Si₀.₁O₁.₅₅ on InSb", "family": "amorphous insulators on silicon, germanium and other cubic channels", "design": {"channel": "InSb", "host": "Al", "guest": "Si", "share": 0.1, "nitrogen": 0}, "what": "one periodic stack of amorphous Al₀.₉Si₀.₁O₁.₅₅ and InSb(001), with two interfaces", "formula": "Al76In48O142Sb40Si8", "method": "A stack is periodic, with two abrupt interfaces on InSb(001), and has no native oxide, interlayer, hydrogen or fixed charge. Both of the channel's faces end in In. The insulator has just enough extra anions to take the electrons of the faces' cut bonds. The insulator was melted and quenched between the faces by the learned potential PET-MAD, with every mass set to 25 u, under restraints that keep the channel whole, its back bonds free of anions, the anions apart and the film unpolarised. Then r²SCAN relaxed it for up to about eight steps at one k-point, with the channel's inner planes held, and lined up the two sides by the potentials at their atoms. The insulator's edges are medians over 6 cells of the glass alone, which PET-MAD quenched and r²SCAN relaxed. They are from PBE0 with 1/ε∞ of exact exchange, in one snapshot of PET-MAD's zero-point and 300 K vibrations. The channel's edges are HSE06's at r²SCAN's lattice, with the valence edge raised as spin–orbit coupling raises r²SCAN's. The code is our DFT code, but for the channel's lattice and spin–orbit shift and the glass's ε∞, which are VASP's.", "check_against_measurements": {"summary": "This method failed its check, against internal photoemission from one group on 12 channels and photoemission from seven groups on silicon. Between channels, a change in the insulator's conduction edge over the channel's valence edge was 0.68 eV off (root mean square), where 0.5 was allowed and predicting no change gives 0.70. A change of insulator was 0.69 eV off for electrons, against 0.64, and 0.87 for holes, against 0.92. Without silica, both were about twice as far off as predicting no change. Against internal photoemission, the conduction edges of insulators other than silica lay 0.5 eV too low on silicon, on average, and 0.5 eV too high on germanium. Barriers for holes were 0.7 eV too high on average, and Al₂O₃'s and HfO₂'s on silicon 0.9 to 2.3 eV too high. Nine of the alloy channels weren't compared, SiGe among them. The channel's gap, which the barrier for electrons subtracts, is unchecked, as are the density, the permittivity and the bonds.", "properties": {}}, "caveats": ["The potential feels no long-range field, and it sets where the ions near the interface end up, and so the interface's dipole. Melting eight pairs again in r²SCAN moved their mean barriers by up to 0.7 eV, and the standard errors leave that out.", "A stack has a gap if r²SCAN gives it over 0.3 eV at its one k-point. The others are averaged in, and the mean is unsound if they are the majority.", "By our own rule, a cell is partly crystallised if its cations' strongest Bragg peak is over half a perfect crystal's. Glassy ones have 0.15 to 0.4 of it, and some lie between.", "The hybrid's gaps of these glasses can miss those of real films by about 2 eV either way. Silica's is 9.9 eV against a measured 8.9 (Afanas'ev and Stesmans, 2000)."], "caution": "Some of these results are doubtful; see the notes after them.", "against_photoemission": "This very pair wasn't compared. In the check's Al₂O₃ on InSb, the insulator's conduction edge over the channel's valence edge is 0.12 eV above one group's measured value, and the barrier for holes is 0.94 eV above what follows from that group's gap of the insulator. This design may miss by another amount.", "this_stack": {"electron_barrier_ev": 3.358, "hole_barrier_ev": 4.127, "r2scan_gap_at_one_k_point_ev": 1.165}, "mean_of_all_stacks": {"electron_barrier_ev": 3.342, "hole_barrier_ev": 4.142, "percent_with_a_gap": 100.0}, "partly_crystallised": false, "strongest_bragg_peak_of_the_cations": 0.187, "mean_atom_of_the_channel_faces": {"bonds_to_insulator_anions": 2.312, "bonds_to_insulator_cations": 0.5, "bonds_along_the_face": 0.0, "share_with_under_four_bonds": 0.125}, "largest_force_left_ev_angstrom": 0.094, "quench_ps": 14.1, "structure_from_learned_potential": {"lattice_angstrom": [[13.113, 0.0, 0.0], [0.0, 13.113, 0.0], [0.0, 0.0, 33.784]], "sites_fractional": [["In", 0.0387, 0.0429, 0.476], ["In", 0.2471, 0.246, 0.4711], ["In", 0.0206, 0.4853, 0.492], ["In", 0.2437, 0.8006, 0.4835], ["In", 0.5102, 0.9706, 0.4767], ["In", 0.7875, 0.279, 0.483], ["In", 0.509, 0.5322, 0.4693], ["In", 0.8432, 0.7105, 0.5023], ["Sb", 0.127, 0.3837, 0.4318], ["Sb", 0.3964, 0.1248, 0.4358], ["Sb", 0.1189, 0.8884, 0.428], ["Sb", 0.3603, 0.6491, 0.4346], ["Sb", 0.6307, 0.377, 0.4375], ["Sb", 0.8759, 0.1321, 0.4348], ["Sb", 0.6559, 0.8511, 0.4408], ["Sb", 0.8917, 0.6058, 0.4343], ["In", 0.001, 0.2527, 0.3863], ["In", 0.2617, 0.0096, 0.387], ["In", 0.9965, 0.7473, 0.3865], ["In", 0.2582, 0.5095, 0.3866], ["In", 0.5065, 0.2552, 0.387], ["In", 0.7436, 0.9944, 0.3891], ["In", 0.5087, 0.7588, 0.3894], ["In", 0.7483, 0.5018, 0.3868], ["Sb", 0.125, 0.125, 0.3396], ["Sb", 0.375, 0.375, 0.3396], ["Sb", 0.125, 0.625, 0.3396], ["Sb", 0.375, 0.875, 0.3396], ["Sb", 0.625, 0.125, 0.3396], ["Sb", 0.875, 0.375, 0.3396], ["Sb", 0.625, 0.625, 0.3396], ["Sb", 0.875, 0.875, 0.3396], ["In", 0.0, 0.0, 0.2911], ["In", 0.25, 0.25, 0.2911], ["In", 0.0, 0.5, 0.2911], ["In", 0.25, 0.75, 0.2911], ["In", 0.5, 0.0, 0.2911], ["In", 0.75, 0.25, 0.2911], ["In", 0.5, 0.5, 0.2911], ["In", 0.75, 0.75, 0.2911], ["Sb", 0.125, 0.375, 0.2426], ["Sb", 0.375, 0.125, 0.2426], ["Sb", 0.125, 0.875, 0.2426], ["Sb", 0.375, 0.625, 0.2426], ["Sb", 0.625, 0.375, 0.2426], ["Sb", 0.875, 0.125, 0.2426], ["Sb", 0.625, 0.875, 0.2426], ["Sb", 0.875, 0.625, 0.2426], ["In", 0.0, 0.25, 0.1941], ["In", 0.25, 0.0, 0.1941], ["In", 0.0, 0.75, 0.1941], ["In", 0.25, 0.5, 0.1941], ["In", 0.5, 0.25, 0.1941], ["In", 0.75, 0.0, 0.1941], ["In", 0.5, 0.75, 0.1941], ["In", 0.75, 0.5, 0.1941], ["Sb", 0.125, 0.125, 0.1456], ["Sb", 0.375, 0.375, 0.1456], ["Sb", 0.125, 0.625, 0.1456], ["Sb", 0.375, 0.875, 0.1456], ["Sb", 0.625, 0.125, 0.1456], ["Sb", 0.875, 0.375, 0.1456], ["Sb", 0.625, 0.625, 0.1456], ["Sb", 0.875, 0.875, 0.1456], ["In", 0.0043, 0.9972, 0.0942], ["In", 0.243, 0.2541, 0.0934], ["In", 0.0044, 0.495, 0.0967], ["In", 0.2272, 0.7716, 0.1017], ["In", 0.4905, 0.0064, 0.0965], ["In", 0.7551, 0.2478, 0.0964], ["In", 0.4978, 0.5023, 0.0998], ["In", 0.7417, 0.7584, 0.0969], ["Sb", 0.136, 0.3949, 0.0439], ["Sb", 0.361, 0.1173, 0.0434], ["Sb", 0.1452, 0.8956, 0.0434], ["Sb", 0.3631, 0.6398, 0.0651], ["Sb", 0.6269, 0.3832, 0.0524], ["Sb", 0.8865, 0.1349, 0.044], ["Sb", 0.6086, 0.8787, 0.0468], ["Sb", 0.8917, 0.646, 0.0531], ["In", 0.0003, 0.2841, 0.9941], ["In", 0.2702, 0.0157, 0.9705], ["In", 0.0538, 0.7322, 0.0039], ["In", 0.28, 0.5522, 0.9978], ["In", 0.512, 0.2413, 0.009], ["In", 0.7373, 0.0147, 0.0056], ["In", 0.4371, 0.7774, 0.0084], ["In", 0.7555, 0.524, 0.0143], ["O", 0.7968, 0.0744, 0.5445], ["O", 0.4389, 0.2183, 0.8768], ["O", 0.786, 0.5778, 0.7919], ["Al", 0.6198, 0.048, 0.8775], ["Al", 0.4547, 0.4519, 0.6749], ["O", 0.1833, 0.0152, 0.8207], ["O", 0.8907, 0.9917, 0.7917], ["O", 0.7196, 0.5218, 0.7046], ["O", 0.2753, 0.1585, 0.9366], ["Al", 0.8845, 0.3312, 0.8514], ["Al", 0.3401, 0.7469, 0.9326], ["O", 0.8469, 0.8313, 0.5405], ["Al", 0.2485, 0.7774, 0.7557], ["O", 0.8081, 0.1691, 0.9356], ["Al", 0.5498, 0.8126, 0.8729], ["Al", 0.7273, 0.1986, 0.7454], ["O", 0.3764, 0.7676, 0.7719], ["Al", 0.1047, 0.6388, 0.9256], ["Al", 0.186, 0.7011, 0.8583], ["O", 0.3895, 0.1593, 0.6879], ["O", 0.4199, 0.3357, 0.6503], ["O", 0.578, 0.0956, 0.8321], ["O", 0.2358, 0.1229, 0.7483], ["O", 0.4785, 0.0942, 0.6151], ["Al", 0.6539, 0.5629, 0.786], ["O", 0.2854, 0.3434, 0.9071], ["O", 0.3817, 0.8855, 0.4959], ["O", 0.5797, 0.9209, 0.6947], ["Al", 0.8182, 0.5778, 0.5851], ["O", 0.4698, 0.2702, 0.9474], ["O", 0.1705, 0.1156, 0.4941], ["O", 0.1937, 0.5711, 0.8501], ["O", 0.6816, 0.021, 0.6364], ["Si", 0.1005, 0.8561, 0.6467], ["Al", 0.4856, 0.0583, 0.7975], ["O", 0.6115, 0.8002, 0.5435], ["O", 0.0952, 0.4571, 0.6618], ["O", 0.3694, 0.4393, 0.9782], ["O", 0.7495, 0.8698, 0.7417], ["O", 0.0818, 0.2934, 0.7316], ["O", 0.0214, 0.0828, 0.7342], ["Al", 0.2831, 0.5052, 0.822], ["O", 0.2544, 0.9122, 0.7385], ["O", 0.8365, 0.7069, 0.6826], ["Al", 0.4057, 0.1616, 0.9245], ["Al", 0.2226, 0.1358, 0.5434], ["O", 0.2288, 0.292, 0.6801], ["Al", 0.3339, 0.9376, 0.54], ["Al", 0.8502, 0.8717, 0.7786], ["Al", 0.3559, 0.0888, 0.6461], ["Al", 0.1456, 0.1209, 0.6253], ["O", 0.091, 0.2953, 0.94], ["O", 0.8983, 0.6755, 0.6031], ["Al", 0.4676, 0.1154, 0.5618], ["O", 0.0913, 0.1231, 0.8901], ["Al", 0.6039, 0.1336, 0.635], ["Al", 0.9506, 0.6768, 0.6552], ["O", 0.6513, 0.4385, 0.7636], ["Al", 0.2403, 0.9424, 0.6863], ["Al", 0.0248, 0.5262, 0.7052], ["Al", 0.8679, 0.9672, 0.5476], ["O", 0.2244, 0.4738, 0.5215], ["O", 0.3482, 0.8664, 0.9626], ["O", 0.0663, 0.5149, 0.9066], ["Al", 0.422, 0.8618, 0.6293], ["O", 0.3765, 0.9785, 0.7999], ["Al", 0.3056, 0.2339, 0.7193], ["O", 0.8814, 0.9334, 0.599], ["Al", 0.0008, 0.0181, 0.6903], ["O", 0.9221, 0.5457, 0.667], ["Al", 0.2075, 0.9158, 0.8579], ["O", 0.0114, 0.362, 0.867], ["Si", 0.7889, 0.7564, 0.8608], ["O", 0.8193, 0.7934, 0.8173], ["O", 0.6108, 0.154, 0.9114], ["Al", 0.792, 0.5821, 0.6714], ["O", 0.3433, 0.0715, 0.5457], ["Al", 0.177, 0.5096, 0.6247], ["Al", 0.1886, 0.3767, 0.5536], ["O", 0.9941, 0.9824, 0.53], ["Al", 0.7855, 0.1815, 0.5756], ["O", 0.151, 0.5, 0.7317], ["Al", 0.6456, 0.9571, 0.7382], ["O", 0.635, 0.2964, 0.8562], ["O", 0.0519, 0.6765, 0.6927], ["O", 0.9764, 0.6182, 0.5241], ["O", 0.5485, 0.6296, 0.774], ["O", 0.68, 0.7984, 0.8763], ["O", 0.2209, 0.0629, 0.6642], ["Al", 0.8489, 0.1149, 0.8905], ["O", 0.0582, 0.6984, 0.8731], ["O", 0.751, 0.9264, 0.9577], ["O", 0.0544, 0.3897, 0.5519], ["Si", 0.6206, 0.6777, 0.5439], ["O", 0.8753, 0.4639, 0.5764], ["O", 0.5705, 0.3917, 0.6917], ["O", 0.4494, 0.7906, 0.907], ["O", 0.2777, 0.5866, 0.6402], ["Al", 0.1105, 0.1721, 0.7516], ["Al", 0.5085, 0.4653, 0.8466], ["O", 0.1171, 0.0078, 0.9621], ["Al", 0.8948, 0.3132, 0.7213], ["O", 0.5847, 0.6317, 0.5026], ["Al", 0.9029, 0.5203, 0.7775], ["O", 0.9235, 0.014, 0.9123], ["O", 0.4955, 0.5349, 0.6376], ["Si", 0.6378, 0.912, 0.654], ["O", 0.6774, 0.3196, 0.9362], ["Si", 0.9317, 0.3693, 0.5568], ["Si", 0.0209, 0.7212, 0.7382], ["Al", 0.2749, 0.5589, 0.7311], ["Al", 0.5631, 0.2943, 0.9008], ["Al", 0.8115, 0.9317, 0.9138], ["O", 0.2418, 0.2661, 0.5345], ["Al", 0.9542, 0.2076, 0.6309], ["Al", 0.4352, 0.6552, 0.798], ["O", 0.8151, 0.3881, 0.8114], ["O", 0.4888, 0.4132, 0.8956], ["O", 0.3804, 0.6643, 0.9691], ["O", 0.7428, 0.64, 0.5477], ["O", 0.7528, 0.3184, 0.7153], ["O", 0.8198, 0.4258, 0.8831], ["O", 0.0868, 0.9068, 0.8856], ["O", 0.3132, 0.5799, 0.7801], ["O", 0.0407, 0.8021, 0.5631], ["Al", 0.6776, 0.3691, 0.8103], ["O", 0.0512, 0.1654, 0.7995], ["Si", 0.693, 0.1963, 0.9451], ["O", 0.6065, 0.4193, 0.5773], ["O", 0.9102, 0.3756, 0.9514], ["Al", 0.0926, 0.3206, 0.6729], ["Al", 0.5409, 0.8917, 0.5664], ["O", 0.5613, 0.636, 0.5833], ["Al", 0.0042, 0.8011, 0.8968], ["Al", 0.0753, 0.6787, 0.5505], ["O", 0.9955, 0.7974, 0.6386], ["O", 0.0899, 0.2503, 0.6264], ["O", 0.7428, 0.8523, 0.6551], ["Al", 0.2874, 0.6997, 0.6651], ["O", 0.2284, 0.8034, 0.8306], ["O", 0.1854, 0.6854, 0.5195], ["O", 0.1232, 0.9301, 0.6116], ["O", 0.7294, 0.2702, 0.5376], ["O", 0.6581, 0.2476, 0.7846], ["O", 0.5467, 0.9488, 0.7742], ["Al", 0.4903, 0.2589, 0.6885], ["Al", 0.4191, 0.9292, 0.915], ["O", 0.0935, 0.9199, 0.6884], ["Al", 0.0708, 0.4884, 0.8491], ["O", 0.0199, 0.0909, 0.6482], ["O", 0.1183, 0.7565, 0.7624], ["O", 0.1417, 0.6123, 0.9764], ["Al", 0.1287, 0.1316, 0.8402], ["Al", 0.4245, 0.6241, 0.6086], ["O", 0.5969, 0.1886, 0.6801], ["O", 0.9506, 0.2896, 0.6746], ["O", 0.3647, 0.9495, 0.6598], ["Al", 0.5575, 0.2288, 0.8205], ["Al", 0.6115, 0.2942, 0.5629], ["O", 0.3376, 0.3813, 0.8256], ["Al", 0.9209, 0.8053, 0.5883], ["O", 0.7294, 0.5607, 0.625], ["Al", 0.1815, 0.2278, 0.9109], ["O", 0.3701, 0.5001, 0.7067], ["O", 0.286, 0.1784, 0.6127], ["O", 0.4282, 0.2997, 0.7315], ["Al", 0.4512, 0.8625, 0.7923], ["O", 0.7397, 0.5171, 0.9568], ["Al", 0.8229, 0.0042, 0.6373], ["Al", 0.785, 0.4127, 0.9327], ["O", 0.9517, 0.5238, 0.8267], ["O", 0.2363, 0.3984, 0.603], ["O", 0.9069, 0.2639, 0.581], ["O", 0.5571, 0.8752, 0.6197], ["Al", 0.6063, 0.5209, 0.6078], ["O", 0.5113, 0.3632, 0.809], ["O", 0.8805, 0.9618, 0.6831], ["O", 0.803, 0.6394, 0.8705], ["O", 0.6407, 0.4982, 0.8344], ["O", 0.4036, 0.7341, 0.6406], ["O", 0.0226, 0.7444, 0.9436], ["O", 0.145, 0.4331, 0.8089], ["O", 0.4336, 0.0423, 0.9431], ["O", 0.3643, 0.6147, 0.5642], ["O", 0.5344, 0.9468, 0.8836], ["O", 0.8704, 0.8236, 0.8909], ["O", 0.2291, 0.7041, 0.9092], ["O", 0.6968, 0.0752, 0.7387], ["Al", 0.2596, 0.0094, 0.7763], ["O", 0.9745, 0.6115, 0.7509], ["Al", 0.9358, 0.1061, 0.777], ["O", 0.7505, 0.02, 0.8804], ["O", 0.269, 0.6885, 0.7153], ["Al", 0.8239, 0.8361, 0.6988], ["Al", 0.0162, 0.3934, 0.9182], ["Al", 0.296, 0.3018, 0.6338], ["O", 0.2645, 0.3126, 0.7615], ["O", 0.1331, 0.0828, 0.5742], ["O", 0.5358, 0.0068, 0.5402], ["Al", 0.0982, 0.9414, 0.5612], ["O", 0.504, 0.2324, 0.545], ["O", 0.4054, 0.8779, 0.5777], ["O", 0.6614, 0.206, 0.5987], ["O", 0.84, 0.1333, 0.6238], ["Si", 0.6718, 0.4154, 0.7174], ["O", 0.2143, 0.8108, 0.6572], ["Al", 0.2485, 0.5871, 0.5456], ["Al", 0.1528, 0.3873, 0.7612], ["O", 0.8659, 0.2061, 0.7537], ["O", 0.3023, 0.9471, 0.8907], ["O", 0.2071, 0.9067, 0.5338], ["Al", 0.0576, 0.0142, 0.9173], ["Al", 0.3283, 0.2913, 0.8623], ["Al", 0.3982, 0.3192, 0.7815], ["O", 0.4406, 0.1852, 0.7943], ["O", 0.9322, 0.8113, 0.7392], ["O", 0.9045, 0.3706, 0.5083], ["O", 0.4957, 0.7777, 0.8278], ["O", 0.8736, 0.2, 0.854], ["Al", 0.3928, 0.386, 0.9342], ["O", 0.4184, 0.5636, 0.8388], ["O", 0.9384, 0.4344, 0.7375], ["O", 0.652, 0.159, 0.9879], ["Al", 0.8137, 0.5266, 0.8447], ["O", 0.2201, 0.2188, 0.856], ["O", 0.1391, 0.5893, 0.5832]]}, "structure_after_r2scan": {"lattice_angstrom": [[13.113, 0.0, 0.0], [0.0, 13.113, 0.0], [0.0, 0.0, 33.784]], "sites_fractional": [["In", 0.0368, 0.0327, 0.4773], ["In", 0.2461, 0.2367, 0.4717], ["In", 0.0334, 0.4732, 0.4969], ["In", 0.2477, 0.7889, 0.4838], ["In", 0.5106, 0.9649, 0.4779], ["In", 0.7866, 0.2769, 0.484], ["In", 0.5088, 0.524, 0.4724], ["In", 0.8469, 0.6957, 0.5039], ["Sb", 0.1274, 0.3766, 0.4325], ["Sb", 0.3978, 0.12, 0.4363], ["Sb", 0.1212, 0.8813, 0.4292], ["Sb", 0.3637, 0.6422, 0.4355], ["Sb", 0.6323, 0.375, 0.4379], ["Sb", 0.8757, 0.1272, 0.4366], ["Sb", 0.6575, 0.8479, 0.4412], ["Sb", 0.8996, 0.5981, 0.4348], ["In", 0.9973, 0.2486, 0.3867], ["In", 0.2593, 0.0069, 0.3873], ["In", 0.9951, 0.7458, 0.3868], ["In", 0.2555, 0.5064, 0.387], ["In", 0.506, 0.2538, 0.3872], ["In", 0.7427, 0.9932, 0.3894], ["In", 0.5095, 0.758, 0.3895], ["In", 0.7498, 0.5035, 0.3875], ["Sb", 0.125, 0.125, 0.3396], ["Sb", 0.375, 0.375, 0.3396], ["Sb", 0.125, 0.625, 0.3396], ["Sb", 0.375, 0.875, 0.3396], ["Sb", 0.625, 0.125, 0.3396], ["Sb", 0.875, 0.375, 0.3396], ["Sb", 0.625, 0.625, 0.3396], ["Sb", 0.875, 0.875, 0.3396], ["In", 0.0, 0.0, 0.2911], ["In", 0.25, 0.25, 0.2911], ["In", 0.0, 0.5, 0.2911], ["In", 0.25, 0.75, 0.2911], ["In", 0.5, 0.0, 0.2911], ["In", 0.75, 0.25, 0.2911], ["In", 0.5, 0.5, 0.2911], ["In", 0.75, 0.75, 0.2911], ["Sb", 0.125, 0.375, 0.2426], ["Sb", 0.375, 0.125, 0.2426], ["Sb", 0.125, 0.875, 0.2426], ["Sb", 0.375, 0.625, 0.2426], ["Sb", 0.625, 0.375, 0.2426], ["Sb", 0.875, 0.125, 0.2426], ["Sb", 0.625, 0.875, 0.2426], ["Sb", 0.875, 0.625, 0.2426], ["In", 0.0, 0.25, 0.1941], ["In", 0.25, 0.0, 0.1941], ["In", 0.0, 0.75, 0.1941], ["In", 0.25, 0.5, 0.1941], ["In", 0.5, 0.25, 0.1941], ["In", 0.75, 0.0, 0.1941], ["In", 0.5, 0.75, 0.1941], ["In", 0.75, 0.5, 0.1941], ["Sb", 0.125, 0.125, 0.1456], ["Sb", 0.375, 0.375, 0.1456], ["Sb", 0.125, 0.625, 0.1456], ["Sb", 0.375, 0.875, 0.1456], ["Sb", 0.625, 0.125, 0.1456], ["Sb", 0.875, 0.375, 0.1456], ["Sb", 0.625, 0.625, 0.1456], ["Sb", 0.875, 0.875, 0.1456], ["In", 0.0054, 0.996, 0.0946], ["In", 0.2446, 0.252, 0.0937], ["In", 0.0048, 0.4942, 0.0968], ["In", 0.2296, 0.7699, 0.1019], ["In", 0.4917, 0.0044, 0.0963], ["In", 0.7575, 0.2447, 0.0965], ["In", 0.5025, 0.4979, 0.1005], ["In", 0.7428, 0.7571, 0.097], ["Sb", 0.1353, 0.3901, 0.0437], ["Sb", 0.358, 0.1118, 0.0438], ["Sb", 0.1444, 0.8917, 0.0432], ["Sb", 0.3601, 0.6286, 0.0668], ["Sb", 0.6282, 0.3785, 0.0519], ["Sb", 0.885, 0.1268, 0.0441], ["Sb", 0.6059, 0.8713, 0.047], ["Sb", 0.8905, 0.6424, 0.0523], ["In", 0.9984, 0.2733, 0.9957], ["In", 0.2685, 0.0021, 0.9709], ["In", 0.0527, 0.7257, 0.0047], ["In", 0.2792, 0.5404, 0.999], ["In", 0.5105, 0.2358, 0.0107], ["In", 0.7365, 0.005, 0.0063], ["In", 0.4366, 0.7631, 0.0098], ["In", 0.7542, 0.5207, 0.0135], ["O", 0.796, 0.0608, 0.5465], ["O", 0.4375, 0.2053, 0.879], ["O", 0.7861, 0.5636, 0.7928], ["Al", 0.6187, 0.036, 0.8796], ["Al", 0.4566, 0.4409, 0.6759], ["O", 0.1848, 0.0036, 0.8228], ["O", 0.8928, 0.978, 0.7926], ["O", 0.721, 0.51, 0.7068], ["O", 0.2738, 0.1467, 0.9386], ["Al", 0.8844, 0.3185, 0.8535], ["Al", 0.3398, 0.7329, 0.9341], ["O", 0.8495, 0.818, 0.5416], ["Al", 0.2505, 0.7657, 0.7551], ["O", 0.8063, 0.1541, 0.9394], ["Al", 0.5485, 0.8007, 0.8744], ["Al", 0.7288, 0.1859, 0.7471], ["O", 0.3758, 0.7542, 0.7735], ["Al", 0.1033, 0.6277, 0.9274], ["Al", 0.1863, 0.6884, 0.8601], ["O", 0.39, 0.148, 0.6897], ["O", 0.4204, 0.3246, 0.652], ["O", 0.5771, 0.0821, 0.834], ["O", 0.2364, 0.1113, 0.7503], ["O", 0.4782, 0.085, 0.6163], ["Al", 0.6539, 0.5491, 0.7873], ["O", 0.2854, 0.331, 0.9089], ["O", 0.3847, 0.8768, 0.4968], ["O", 0.5809, 0.9088, 0.6961], ["Al", 0.8181, 0.5666, 0.5869], ["O", 0.4693, 0.2583, 0.9489], ["O", 0.1689, 0.1069, 0.4944], ["O", 0.1939, 0.5582, 0.8518], ["O", 0.6801, 0.0113, 0.6373], ["Si", 0.1035, 0.8437, 0.6473], ["Al", 0.4858, 0.0452, 0.7989], ["O", 0.6139, 0.7914, 0.5453], ["O", 0.0955, 0.4459, 0.6634], ["O", 0.3698, 0.4262, 0.9802], ["O", 0.7509, 0.8581, 0.7426], ["O", 0.0825, 0.2818, 0.7334], ["O", 0.0229, 0.0712, 0.7347], ["Al", 0.282, 0.4916, 0.8234], ["O", 0.2563, 0.9009, 0.7395], ["O", 0.836, 0.6972, 0.6835], ["Al", 0.4044, 0.1489, 0.9267], ["Al", 0.2218, 0.1244, 0.5433], ["O", 0.2292, 0.2809, 0.6817], ["Al", 0.3344, 0.9279, 0.5406], ["Al", 0.8511, 0.8587, 0.7795], ["Al", 0.3567, 0.0781, 0.6476], ["Al", 0.1481, 0.111, 0.6263], ["O", 0.0898, 0.2837, 0.9418], ["O", 0.8992, 0.6636, 0.6046], ["Al", 0.4668, 0.1065, 0.563], ["O", 0.0904, 0.1111, 0.8919], ["Al", 0.6037, 0.124, 0.636], ["Al", 0.9511, 0.6657, 0.6565], ["O", 0.6504, 0.4247, 0.7652], ["Al", 0.2419, 0.9318, 0.6873], ["Al", 0.0256, 0.5149, 0.7066], ["Al", 0.8683, 0.9543, 0.5489], ["O", 0.2103, 0.4629, 0.5227], ["O", 0.348, 0.852, 0.9647], ["O", 0.066, 0.5035, 0.9087], ["Al", 0.4221, 0.85, 0.6299], ["O", 0.377, 0.9652, 0.8012], ["Al", 0.3067, 0.2232, 0.7209], ["O", 0.8827, 0.9205, 0.6003], ["Al", 0.0034, 0.0063, 0.6907], ["O", 0.9217, 0.5352, 0.6691], ["Al", 0.2076, 0.9046, 0.8603], ["O", 0.0117, 0.3507, 0.8687], ["Si", 0.7876, 0.7436, 0.8617], ["O", 0.8181, 0.7812, 0.8182], ["O", 0.6102, 0.1417, 0.9137], ["Al", 0.7917, 0.5714, 0.6732], ["O", 0.3432, 0.0619, 0.5464], ["Al", 0.1771, 0.4984, 0.6263], ["Al", 0.1862, 0.3629, 0.5562], ["O", 0.9947, 0.9714, 0.5314], ["Al", 0.7862, 0.1685, 0.577], ["O", 0.152, 0.4885, 0.7333], ["Al", 0.6464, 0.945, 0.7396], ["O", 0.6345, 0.2824, 0.858], ["O", 0.053, 0.6639, 0.6939], ["O", 0.9804, 0.6063, 0.5262], ["O", 0.5487, 0.6167, 0.776], ["O", 0.6791, 0.7864, 0.8776], ["O", 0.2222, 0.0522, 0.6656], ["Al", 0.8473, 0.1019, 0.8938], ["O", 0.0582, 0.6864, 0.8745], ["O", 0.7537, 0.9109, 0.9601], ["O", 0.053, 0.3769, 0.5566], ["Si", 0.6228, 0.669, 0.545], ["O", 0.8724, 0.4515, 0.5784], ["O", 0.5716, 0.3804, 0.6932], ["O", 0.4478, 0.7783, 0.9083], ["O", 0.2803, 0.5734, 0.641], ["Al", 0.1111, 0.1603, 0.753], ["Al", 0.5083, 0.4527, 0.8481], ["O", 0.1144, 0.9964, 0.9639], ["Al", 0.8961, 0.3011, 0.723], ["O", 0.5886, 0.6271, 0.5028], ["Al", 0.9047, 0.5103, 0.7788], ["O", 0.922, 0.0003, 0.9146], ["O", 0.4968, 0.5232, 0.6384], ["Si", 0.6375, 0.9024, 0.6549], ["O", 0.6772, 0.308, 0.938], ["Si", 0.9301, 0.3575, 0.5589], ["Si", 0.0231, 0.7099, 0.7392], ["Al", 0.2766, 0.5459, 0.7323], ["Al", 0.5621, 0.281, 0.9023], ["Al", 0.8105, 0.917, 0.9154], ["O", 0.2412, 0.2555, 0.5354], ["Al", 0.9548, 0.1944, 0.6322], ["Al", 0.4346, 0.6417, 0.7996], ["O", 0.814, 0.3743, 0.8138], ["O", 0.4891, 0.4007, 0.8972], ["O", 0.3803, 0.65, 0.9703], ["O", 0.7441, 0.6291, 0.5494], ["O", 0.754, 0.3065, 0.7173], ["O", 0.8207, 0.4138, 0.8847], ["O", 0.0859, 0.8954, 0.8872], ["O", 0.3142, 0.5653, 0.7814], ["O", 0.0421, 0.7919, 0.5643], ["Al", 0.6773, 0.3554, 0.812], ["O", 0.0508, 0.1515, 0.8007], ["Si", 0.6914, 0.1851, 0.9476], ["O", 0.6092, 0.4094, 0.5779], ["O", 0.9091, 0.3651, 0.9534], ["Al", 0.0927, 0.3089, 0.6742], ["Al", 0.5416, 0.8826, 0.5673], ["O", 0.5614, 0.6251, 0.5837], ["Al", 0.0033, 0.7893, 0.8976], ["Al", 0.0781, 0.6696, 0.552], ["O", 0.998, 0.7854, 0.6398], ["O", 0.0904, 0.2394, 0.6277], ["O", 0.7452, 0.8466, 0.6557], ["Al", 0.2898, 0.6867, 0.6657], ["O", 0.2296, 0.7922, 0.834], ["O", 0.1886, 0.6757, 0.5213], ["O", 0.1291, 0.9163, 0.6121], ["O", 0.7311, 0.2583, 0.5388], ["O", 0.6589, 0.2339, 0.7864], ["O", 0.5475, 0.9361, 0.7757], ["Al", 0.4908, 0.2473, 0.6902], ["Al", 0.4183, 0.9167, 0.9172], ["O", 0.096, 0.9082, 0.6889], ["Al", 0.0707, 0.4761, 0.8505], ["O", 0.0228, 0.0786, 0.6487], ["O", 0.1213, 0.7445, 0.7634], ["O", 0.141, 0.6054, 0.9785], ["Al", 0.1278, 0.1195, 0.8419], ["Al", 0.424, 0.6099, 0.6089], ["O", 0.5971, 0.1775, 0.6813], ["O", 0.9514, 0.2758, 0.6764], ["O", 0.3661, 0.9381, 0.6608], ["Al", 0.5581, 0.2153, 0.822], ["Al", 0.6137, 0.2838, 0.564], ["O", 0.3385, 0.3686, 0.8276], ["Al", 0.9222, 0.7931, 0.5893], ["O", 0.7287, 0.551, 0.6268], ["Al", 0.1804, 0.2162, 0.9126], ["O", 0.372, 0.4882, 0.7079], ["O", 0.2871, 0.1683, 0.6147], ["O", 0.43, 0.2875, 0.7334], ["Al", 0.4516, 0.8493, 0.7933], ["O", 0.7393, 0.5088, 0.9563], ["Al", 0.8215, 0.9896, 0.6385], ["Al", 0.7844, 0.4016, 0.934], ["O", 0.9517, 0.5118, 0.8281], ["O", 0.2371, 0.3876, 0.6045], ["O", 0.9058, 0.2516, 0.5828], ["O", 0.5571, 0.8645, 0.6207], ["Al", 0.6071, 0.5108, 0.6083], ["O", 0.5122, 0.35, 0.8109], ["O", 0.883, 0.9507, 0.6843], ["O", 0.8006, 0.6263, 0.871], ["O", 0.6412, 0.4846, 0.836], ["O", 0.4044, 0.7215, 0.6404], ["O", 0.0208, 0.7341, 0.9445], ["O", 0.1456, 0.4202, 0.8105], ["O", 0.4328, 0.0297, 0.9456], ["O", 0.3659, 0.5941, 0.5643], ["O", 0.5336, 0.9345, 0.8863], ["O", 0.8694, 0.8103, 0.8917], ["O", 0.2282, 0.6906, 0.9111], ["O", 0.6979, 0.0629, 0.7399], ["Al", 0.2598, 0.9972, 0.778], ["O", 0.9769, 0.6006, 0.7525], ["Al", 0.9373, 0.0916, 0.7772], ["O", 0.7488, 0.0076, 0.8833], ["O", 0.2717, 0.6751, 0.7159], ["Al", 0.8257, 0.8265, 0.6997], ["Al", 0.0155, 0.3823, 0.92], ["Al", 0.2967, 0.2913, 0.6355], ["O", 0.2658, 0.3019, 0.7629], ["O", 0.1348, 0.0717, 0.5753], ["O", 0.5355, 0.9982, 0.5416], ["Al", 0.0999, 0.9299, 0.5621], ["O", 0.5051, 0.223, 0.5467], ["O", 0.4058, 0.8681, 0.5784], ["O", 0.6632, 0.1968, 0.6003], ["O", 0.8408, 0.1192, 0.6254], ["Si", 0.6728, 0.4033, 0.7191], ["O", 0.2163, 0.7974, 0.6588], ["Al", 0.2475, 0.5742, 0.5467], ["Al", 0.1535, 0.3757, 0.7626], ["O", 0.8672, 0.1935, 0.7553], ["O", 0.2995, 0.9376, 0.8944], ["O", 0.208, 0.8969, 0.5337], ["Al", 0.0559, 0.0022, 0.9188], ["Al", 0.3278, 0.2783, 0.864], ["Al", 0.3991, 0.3065, 0.7833], ["O", 0.4411, 0.1721, 0.7961], ["O", 0.9339, 0.7993, 0.7401], ["O", 0.9081, 0.3602, 0.5103], ["O", 0.4951, 0.7656, 0.8294], ["O", 0.8732, 0.1885, 0.8582], ["Al", 0.3928, 0.3744, 0.9357], ["O", 0.4185, 0.5511, 0.8405], ["O", 0.9394, 0.4228, 0.7391], ["O", 0.6495, 0.15, 0.9905], ["Al", 0.8123, 0.5125, 0.8456], ["O", 0.219, 0.2068, 0.8578], ["O", 0.1407, 0.5801, 0.5851]]}, "definitions": "The barrier for holes is the channel's valence edge less the insulator's, and that for electrons is the insulator's conduction edge less the channel's. By our own rule, the glass's valence edge passes over one filled level for every 20 anions, which in oxides usually puts it 0.2 to 0.7 eV under the highest, and with nitrogen can put it further. Its conduction edge passes over up to as many empty levels that are spread over fewer than ten atoms.", "notes_on_the_results": {"caveats": ["The channel has next to no gap in this calculation, and any that the real one has would lower the barrier for electrons."]}, "run_times": ["r²SCAN and HSE06 on the channel's crystal in our DFT code (8 atoms): 59 s on 16 vCPUs (AMD EPYC).", "melt, quench and vibrations of the glass with PET-MAD, 6 runs (125 atoms): 2,697 to 4,099 s each on 4 vCPUs (AMD EPYC).", "r²SCAN relaxation of the glass in our DFT code, 6 runs (125 atoms): 99 to 333 s each on 16 vCPUs (AMD EPYC, Intel Xeon).", "levels of the glass in our DFT code, once with HSE06 and twice with dielectric-dependent PBE0, 6 runs (125 atoms): 133 to 356 s each on 16 vCPUs (AMD EPYC, Intel Xeon).", "melt and quench of the insulator on the channel with PET-MAD, 10 runs (314 atoms): 1,057 to 1,584 s each on 16 vCPUs (AMD EPYC, Intel Xeon).", "r²SCAN relaxation of the stack in our DFT code, 10 runs (314 atoms): 298 to 627 s each on 16 vCPUs (AMD EPYC, Intel Xeon)."]}